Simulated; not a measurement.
{"formula": "Pb2Cl3F", "space_group": "C2/m", "property": "band gap", "method": {"name": "HSE06, without phonons or spin–orbit coupling, but for the values that name the coupling", "program": "dft", "known_error": "In our tests on ten halides of Tl or Pb, HSE06 without spin–orbit coupling missed the measured gap by 0.3 eV on average, either way."}, "notes": ["HSE06's band edges were sought on its k-mesh, at points where the ground state's bands lie at or near their edges, and where its own levels pointed to a narrower gap. So a place that symmetry doesn't fix is usually taken from those bands, and is only rough.", "The change that spin–orbit coupling makes to the gap is from HSE06 made self-consistent with it.", "In our tests on five halides of Tl or Pb, HSE06's gap with the coupling was 0.4 to 1.0 eV narrower than the measured one.", "Coordinates of k are in the reciprocal axes of the conventional cell."], "values": {"band_gap_eV": 4.09, "gap_type": "indirect", "valence_top_at": "near k = (0, 0.25, 0)", "conduction_bottom_at": "zone-boundary point k = (1, 0, −0.5)", "least_direct_gap_eV": 4.21, "least_direct_gap_at": "zone-boundary point k = (1, 0, −0.5)", "band_gap_with_spin_orbit_eV": 3.74, "least_direct_gap_with_spin_orbit_eV": 3.87}, "structure": {"cell": {"a": 15.805, "b": 4.272, "c": 10.472, "beta": 114.34}, "sites": [["Pb", "4i", 0.1051, 0, 0.4332], ["Pb", "4i", 0.3634, 0, 0.1785], ["Cl", "4i", 0.1559, 0, 1.0093], ["Cl", "4i", 0.2775, 0, 0.3833], ["Cl", "4i", 0.4447, 0, 0.7698], ["F", "4i", 0.0664, 0, 0.6492]], "relaxed_in": "r²SCAN+rVV10", "starting_structure": "a calculated one from the Alexandria database"}, "ground_state": {"method": "r²SCAN+rVV10", "program": "dft", "energy_above_hull_meV_per_atom": 100, "band_gap_eV": 3.42, "band_gap_with_spin_orbit_eV": 3.09, "magnetic_order": "none"}, "run_times": {"this_property": ["HSE06 single point with band energies, 2 runs (12 atoms): 19 s (24 k-points, bands at 5 k-points) and 26 s (16 k-points, bands at 2 k-points) on 16 vCPUs (Intel Xeon).", "HSE06+SOC single point with band energies (12 atoms, 16 k-points, bands at 2 k-points): 2.3 min on 16 vCPUs (Intel Xeon).", "Together these used 49 vCPU-minutes."]}}